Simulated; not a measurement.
{"formula": "CdCN2", "space_group": "R-3m", "property": "point defect", "of": {"defect": "Gd on Cd's site"}, "method": {"name": "r²SCAN supercell at one k-point, searched from several starting structures in PBEsol, corrected for its size, and set against HSE06's band edges, with the 4f electrons of Gd held in the core, as many as Gd³⁺ has, but put in the valence for a final correction to the energy", "program": "VASP 6.6.1, with our DFT code for the band edges and the permittivity, and pydefect 0.10.1 for the correction", "known_error": "This sort of defect wasn't checked systematically, but donors' levels deeper than 0.1 eV were 0.4 eV from measured ones on average, and anion vacancies' 0.6 eV; any level at which the 4f shell of Gd gains or loses an electron is missing, and so is any charge that needs one; formation energies were 0.5 eV off for Schottky and Frenkel pairs, nearly all in halides, and a like calculation of neutral oxygen vacancies was 0.8 eV off. The correction for Gd's 4f electrons hasn't been checked against measurement."}, "notes": ["Charges from +1 to −1 were calculated, in a supercell of 64 atoms whose images lie 9.5 Å apart. There, at one mean-value k-point, away from Γ, VASP relaxed eight defect structures with PBEsol, and then, with r²SCAN, the best at each charge that the defect held. A relaxation stops, often at its first step in the second functional, once it is predicted to gain under 4 meV more in the first or 8 meV in the second, and that gain is counted. One that runs out of steps may have up to 50 meV left. The size correction (after Kumagai and Oba) uses a static permittivity of 8.1 to 16.9 by axis.", "The remaining notes are on the crystal's structure and ground state.", "The gap in r²SCAN is typically 20 to 30% too narrow, by our tests."], "caution": "Some of these results are doubtful; see the notes after them.", "structure": {"cell": {"a": 3.547, "c": 14.549}, "sites": [["Cd", "3a", 0, 0, 0], ["C", "3b", 0, 0, 0.5], ["N", "6c", 0, 0, 0.4156]], "relaxed_in": "r²SCAN", "starting_structure": "a measured one from the Crystallography Open Database"}, "values": {"host_band_gap_eV": 3.63, "stable_charges": null, "transition_levels": [{"charges": "+1/0", "above_valence_band_eV": null, "below_conduction_band_eV": null}, {"charges": "0/-1", "above_valence_band_eV": null, "below_conduction_band_eV": null}], "formation_energy_with_fermi_level_at_valence_band_top_eV": {"+1": -1.32, "0": null, "-1": 4.88}, "formation_energy_with_fermi_level_in_mid_gap_eV": 0.49, "growth_for_these_energies": {"chemical_potentials_from_elements_at_0_K_eV": {"Gd": -4.79, "Cd": 0.0}, "in_equilibrium_with": ["elemental C", "elemental Cd", "solid Gd₂(CN₂)₃ (structure by analogy)"]}, "unpaired_electrons_outside_4f_shells": {"+1": 0, "0": 1, "-1": null}}, "ground_state": {"method": "r²SCAN", "program": "our DFT code", "energy_above_hull_meV_per_atom": 0, "magnetic_order": "none"}, "notes_on_the_results": {"notes": ["Aligned by the mean electrostatic potential, HSE06's valence-band top lies 0.48 eV below r²SCAN's, and its conduction-band bottom 0.36 eV above r²SCAN's, whose gap is 2.79 eV with the supercell's settings. Unless it is said below, a deep level stays put while those edges move, so its depth changes by that edge's shift.", "The charges' crossing (+1/−1) lies 3.10 eV above the valence-band top.", "At a charge of +1, it has 6 N at 2.37 Å, where Cd had 6 N at 2.37 Å. At a charge of −1, it has 6 N at 2.29 to 2.59 Å and 1 C at 2.44 Å, where Cd had 6 N at 2.37 Å, and lies 0.4 Å off the site. At a charge of 0 the defect has the localised electron. 39% of its orbital is on one Cd, with 6% on one Gd nearby. The Cd's 6 bonds to N, of 2.34 to 2.41 Å, lengthen by between 0.08 and 0.32 Å.", "By these energies the crystal can't form from N₂ at 1000 K and 1 bar (−1.03 eV for N), so the growth that needs the least of that gas is taken, whether or not it is the best.", "The following capture's numbers are only for information, and aren't settled, since the energy of one of its two charges isn't. At a charge of 0 the defect can capture a hole from the valence-band top, which frees 3.10 eV. The atoms then move, by 3.4 amu^½ Å in mass-weighted distance, and give 1.20 eV to phonons, so the emission peaks at 1.91 eV. Of that relaxation, 0.30 eV is the correction for the cell's size, mostly for the ions' polarisation beyond it. The motion and its forces are only those within the cell. By the forces that set off that motion, the phonons' mean energy is 58 meV, and so the Huang–Rhys factor is 21. That makes the band 0.62 eV wide at half its height in the cold, and 0.69 eV at 300 K. The two states' parabolas cross 0.76 eV up, which is the classical barrier to capture without light. Any error in HSE06's gap passes into these energies.", "The 4f electrons of Gd are held in the core, so any band edge, level or trapping that they would bring is left out. But the competing phases have those electrons in the valence. So VASP repeated the finished supercell that way at charges of +1 and −1, with the atoms held and seven more unpaired electrons, and likewise the ferromagnetic metal. That moved the formation energy by +0.26 eV at +1 and +0.25 eV at −1, which the energies and levels here include. The change at +1 is taken to hold at a charge of 0 too, where Gd's own state is much the same. Each charge's spin and structure were chosen with the 4f electrons still in the core. Gd shares a pair of the defect's electrons at a charge of −1. Exchange with the 4f shell might unpair them and lower the energy, so the spin there isn't given.", "At a charge of 0 the electron is loosely trapped. In our tests such ones came out up to 1.1 eV deeper than in HSE06, so that charge's energy and levels aren't settled.", "These numbers aren't settled, and are only for information. The charges that came out stable are +1, 0 and −1. With the Fermi level at the valence-band top, the formation energy came out at 1.78 eV at a charge of 0. A localised carrier's energy is from an orbital of the distorted cell without it, and moves with its band edge from r²SCAN to HSE06. Counted from the valence-band top, the runs put the level (+1/0) at 3.10 eV and the level (0/−1) at 3.10 eV.", "With the Fermi level less than 1.32 eV above the valence-band top its energy is below zero, so it would form until it had pushed the Fermi level back.", "Only the nearest neighbours are listed, so longer bonds may be left out. HSE06 often makes so wide a gap too narrow, by a few tenths of an eV or, in the widest, by over 2 eV, so levels may lie further from one edge or both than is given, and one just inside the true gap may be missed. The edges' error also passes into the formation energies of charged states, and of those with a shallow or localised carrier."]}, "run_times": {"this_property": ["Our DFT code, r²SCAN single point (4 atoms, 196 k-points): 4 s on 4 vCPUs (AMD EPYC).", "Our DFT code, HSE06 single point with band energies (4 atoms, 196 k-points, bands at 2 k-points): 13 s on 16 vCPUs (AMD EPYC).", "Our DFT code, r²SCAN single point with band energies (4 atoms, 320 k-points, bands at 4 k-points): 4 s on 4 vCPUs (AMD EPYC).", "Our DFT code, r²SCAN DFPT Γ-point phonons, permittivity and Born charges with their ground state (4 atoms, 320 k-points, further k-points of its own for the field's response): 14 s on 4 vCPUs (AMD EPYC).", "pydefect, finite-size charge corrections, 13 runs: 2 to 5 s each on 4 vCPUs, summing to 40 s.", "Its runs, timed or not, include those on the perfect crystal, and any on an element, but not those behind its hull of competing phases."]}}